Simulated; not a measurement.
{"what": "The passage of one Na atom through monolayer 1T-HfS₂ with one S vacancy in the upper face.", "series": ["Metals through monolayer 1T-HfS₂ with one S vacancy in the upper face (the metal changes)", "Na through openings in monolayer 1T-HfS₂ (the opening changes)", "Na through sheets with one chalcogen vacancy in the upper face (the sheet changes)"], "method": "Plane-wave PAW DFT in our DFT code, with a smooth cutoff about 330 eV, Gaussian smearing of 0.01 eV, a dipole correction and a search for lower electronic states at each minimum and top. Structures, and every value that names no other method, are from r²SCAN+rVV10 on Γ alone, at its own lattice constant. The values of HSE06+rVV10, rev-vdW-DF2, RPBE are single points at those structures, and not their own minima or saddles. HSE06's rVV10 has our DFT code's own fitted damping. RPBE has no dispersion. Each value under energies includes the change that r²SCAN+rVV10 gave on a Γ-centred 3×3 k-mesh. The periodic cell is neutral, with one guest, and the sheet free-standing, with no substrate, metal film or field. Energies are static, with no zero-point or thermal terms, and with collinear spin and no spin–orbit coupling.", "search": "The learned potential PET-MAD-S 1.6 proposed the structures: it dropped the atom on up to ten spots of each face (or of one, where they're alike) and put it at 16 random places in the sheet, all within 2.7 Å of the defect's middle, and relaxed 15 ways through, of which 2 had their minima relaxed in DFT. The minima and tops given here were then relaxed in r²SCAN+rVV10, with every atom free and the cell fixed, the tops by a climbing elastic band. The atom was also dropped into the widest channel in r²SCAN+rVV10 itself. The path is the lowest over all those hops, which may be joined through copies by symmetry. Hops that looked far lower than the highest weren't climbed. No path was tried on which the atom stays behind in place of one of the sheet's, so a lower route may exist. The landings and the path were chosen on the coarser k-mesh. In choosing the deepest minimum, one more within 0.15 eV of the lowest was also compared on the finer one.", "lab_check": "The barriers are unchecked, as we found no measured one for a metal's passage through a known opening. Against related measurements, mostly on supported sheets or bulk crystals, r²SCAN+rVV10 missed two of our marks. Taking a top under the free atom's energy plus 0.3 eV as passable, it gave 4 of 5 reported outcomes (3 of them inferred with DFT's help), but not the only one that was blocked, Au at bilayer silica. For K on graphene it gave a binding 46% (0.46 eV) stronger, and a height just over 7% lower, than those on graphite, against marks of 25% and 7%. It met our marks on 6 bond lengths in graphene's holes (1.2% off on average; 4 are EXAFS fits of N-doped carbon powders) and on adatoms' sites and magnetism (5 of 6 right, but not Co's site).", "known_errors": "The search can miss a lower path or minimum. A second one, with other random starts and twice the effort, moved 5 of 58 random cases' barriers by over 0.1 eV: one down by 0.4 eV (53%), and four up by 8 to 14%. Another learned potential led DFT to a barrier over 0.1 eV lower in 2 of 27 (by 4 to 5%), and to such a deeper minimum in 1 of 28 (by 7% of its binding). Cells about twice as large moved 10 barriers by 0.05 eV on average (1.5% of their mean, but 45% of the smallest), and their binding energies by up to 7%, though the cases that depend most on the k-mesh weren't among them. In 4 cases VASP, on the same structures, differed by up to 0.02 eV in the barrier (at most 8%) and up to 0.13 eV in the binding energy (29% of that one).", "definitions": "A minimum counts if the guest has pulled none of the sheet's atoms from its place and lies within 3.5 Å of the defect's axis, or else only where no other was found. A landing is the lowest such one that an atom dropped from that side relaxed into, which can lie within the sheet, or at which the proposed paths stopped at over 1.9 Å from the middle on that side, if the way from there has the same top. A barrier is the path's top over that landing, so it leaves out the energy to get away again afterwards. The binding energy is the free atom's and the empty sheet's, less that of the deepest minimum that counts, which needn't lie on the path. A height is over the sheet's middle plane, as that lies about the atom. The solid metal is bcc Na.", "empty_sheet": {"cell": "Hf16S31", "unstrained_lattice_constant_A": 3.633, "faces_are_alike": false, "widest_straight_channel_radius_to_the_nuclei_A": 2.03, "cell_moment_muB": {"r²SCAN+rVV10": 0.0, "HSE06+rVV10": 0.0, "rev-vdW-DF2": 0.0, "RPBE": 0.0}, "highest_filled_and_lowest_empty_level_from_the_upper_vacuum_eV": {"r²SCAN+rVV10": [-5.13, -4.97], "HSE06+rVV10": [-5.17, -4.81]}, "about": "This is the lowest form that was found from starts near the plain cut. One whose atoms have hopped to other sites could be lower.", "largest_move_as_the_opening_relaxed_A": 0.41}, "free_atom_moment_muB": {"r²SCAN+rVV10": 1.0, "HSE06+rVV10": 1.0, "rev-vdW-DF2": 1.0, "RPBE": 1.0}, "energies": {"barrier_from_above_eV": {"r²SCAN+rVV10": 3.53, "HSE06+rVV10": 3.61, "rev-vdW-DF2": 3.17, "RPBE": 3.25}, "barrier_from_below_eV": {"r²SCAN+rVV10": 3.5, "HSE06+rVV10": 3.41, "rev-vdW-DF2": 3.29, "RPBE": 3.31}, "binding_energy_eV": {"r²SCAN+rVV10": 2.16, "HSE06+rVV10": 2.19, "rev-vdW-DF2": 1.89, "RPBE": 1.71}, "top_over_the_free_atom_eV": {"r²SCAN+rVV10": 1.36, "HSE06+rVV10": 1.42, "rev-vdW-DF2": 1.28, "RPBE": 1.54}, "deepest_minimum_over_the_solid_metal_eV": {"r²SCAN+rVV10": -1.03}, "top_over_the_solid_metal_eV": {"r²SCAN+rVV10": 2.5}, "deepest_minimum_over_an_adatom_on_the_perfect_sheet_eV": {"r²SCAN+rVV10": 0.24, "HSE06+rVV10": 0.07, "rev-vdW-DF2": 0.37, "RPBE": 0.32}, "top_over_an_adatom_on_the_perfect_sheet_eV": {"r²SCAN+rVV10": 3.76, "HSE06+rVV10": 3.68, "rev-vdW-DF2": 3.55, "RPBE": 3.57}}, "agreement": {"barrier_from_above": "The 4 functionals span 0.44 eV (12% of r²SCAN+rVV10's value), and agree on the sign.", "binding_energy": "The 4 functionals span 0.48 eV (22% of r²SCAN+rVV10's value), and agree on the sign.", "top_over_the_free_atom": "The 4 functionals span 0.26 eV (19% of r²SCAN+rVV10's value), and agree on the sign."}, "rates": {"about": "log₁₀ of the passages a second of an atom at the upper landing, by Arrhenius's law with an assumed, and not calculated, attempt frequency of 10¹³ per second. It leaves out getting away on the far side, and the atom's leaving by easier ways.", "at_100_C": {"r²SCAN+rVV10": -34.7, "HSE06+rVV10": -35.8, "rev-vdW-DF2": -29.8, "RPBE": -30.9, "spread_in_decades": 5.9}, "at_400_C": {"r²SCAN+rVV10": -13.4, "HSE06+rVV10": -14.0, "rev-vdW-DF2": -10.7, "RPBE": -11.3, "spread_in_decades": 3.3}}, "landing_from_above": {"height_A": 2.75, "nearest_neighbours_A": {"S": [2.96, 2.96], "Hf": [3.48, 3.48]}, "guest_hirshfeld_moment_muB": 0.0, "guest_bader_charge_e": 0.87, "largest_move_of_a_sheet_atom_A": 0.24, "cell_moment_muB": {"r²SCAN+rVV10": 1.0, "HSE06+rVV10": 1.0, "rev-vdW-DF2": 1.0, "RPBE": 1.0}, "about_the_moments": "On the finer k-mesh r²SCAN+rVV10 gives the cell 0.34 μB, so these moments, and the splitting of any levels, come partly from the coarser one.", "highest_filled_and_lowest_empty_level_from_the_upper_vacuum_eV": {"r²SCAN+rVV10": [-4.52, -4.43], "HSE06+rVV10": [-4.57, -4.3]}}, "landing_from_below": {"height_A": -3.18, "nearest_neighbours_A": {"S": [2.74, 2.74, 2.75]}, "guest_hirshfeld_moment_muB": 0.0, "guest_bader_charge_e": 0.9, "largest_move_of_a_sheet_atom_A": 0.08, "cell_moment_muB": {"r²SCAN+rVV10": 1.0, "HSE06+rVV10": 1.0, "rev-vdW-DF2": 1.0, "RPBE": 1.0}, "highest_filled_and_lowest_empty_level_from_the_upper_vacuum_eV": {"r²SCAN+rVV10": [-5.09, -5.01], "HSE06+rVV10": [-5.12, -4.86]}}, "top_of_the_path": {"height_A": 1.54, "nearest_neighbours_A": {"S": [2.81, 2.9], "Hf": [3.25, 3.41]}, "guest_hirshfeld_moment_muB": 0.01, "guest_bader_charge_e": 0.87, "sheet_bonds_opened": ["Hf–S from 2.51 to 3.87 Å", "Hf–S from 2.51 to 4.80 Å"], "sheet_bonds_made": ["Hf–S from 4.25 to 2.40 Å"], "largest_move_of_a_sheet_atom_A": 2.5, "cell_moment_muB": {"r²SCAN+rVV10": 1.0, "HSE06+rVV10": 1.0, "rev-vdW-DF2": 1.0, "RPBE": 1.0}, "about_the_moments": "On the finer k-mesh r²SCAN+rVV10 gives the cell 0.56 μB, so these moments, and the splitting of any levels, come partly from the coarser one.", "highest_filled_and_lowest_empty_level_from_the_upper_vacuum_eV": {"r²SCAN+rVV10": [-4.67, -4.45], "HSE06+rVV10": [-4.73, -4.31]}, "energy_of_bending_the_sheet_alone_eV": 3.39}, "lower_minimum_away_from_the_opening": {"under_the_deepest_that_counts_eV": 0.22, "height_A": 3.33, "from_the_axis_A": 4.2, "nearest_neighbours_A": {"S": [2.7, 2.75, 2.75]}}, "path": {"about": "From above to below, in r²SCAN+rVV10, without the finer mesh. Energies count from the landing from above, and the images' include the smearing's entropy.", "steps": [{"minimum_eV": 0.0, "height_A": 2.75, "nearest_neighbours_A": {"S": [2.96, 2.96], "Hf": [3.48, 3.48]}}, {"hop": "climbed", "top_eV": 3.32, "images_height_A": [2.75, 2.84, 2.68, 2.37, 2.1, 1.54, 1.06, 0.59, 0.29], "images_eV": [0.0, 0.26, 1.39, 2.16, 2.86, 3.32, 3.24, 3.07, 3.01], "images_cell_moment_muB": [1.0, 1.0, 1.0, 1.0, 1.0, 1.0, 1.0, 1.0, 1.0]}, {"minimum_eV": 3.01, "height_A": 0.29, "nearest_neighbours_A": {"S": [2.67, 2.67, 2.73], "Hf": [3.06, 3.47, 3.48]}}, {"hop": "climbed", "top_eV": 3.14, "images_height_A": [0.29, -0.86, -2.17, -2.98, -3.31, -3.35, -3.34, -3.41, -3.18], "images_eV": [3.01, 3.14, 2.71, 2.31, 2.02, 1.01, 0.09, 0.06, -0.11], "images_cell_moment_muB": [1.0, 1.0, 1.0, 1.0, 1.0, 1.0, 1.0, 1.0, 1.0]}, {"minimum_eV": -0.11, "height_A": -3.18, "nearest_neighbours_A": {"S": [2.74, 2.74, 2.75]}}], "crosses_this_far_from_the_axis_A": 1.4, "higher_paths_tops_eV": [4.39]}, "structures": {"about": "Cartesian positions in Å, from r²SCAN+rVV10, of the guest and of 24 of the sheet's atoms about its way.", "cell": [[14.533, 0.0, 0.0], [-7.267, 12.586, 0.0], [0.0, 0.0, 17.0]], "empty": ["Hf -2.09 1.21 -0.27", "S -1.76 -1.01 -1.39", "Hf -3.67 4.26 0.06", "S -1.82 3.06 1.38", "S -3.79 2.19 -1.58", "Hf 0.00 -2.41 -0.27", "S 1.74 -3.10 1.38", "S 0.00 -4.37 -1.58", "Hf 2.09 1.21 -0.27", "S 3.56 0.04 1.38", "S 1.76 -1.01 -1.39", "Hf 0.00 4.20 0.01", "S 1.82 3.06 1.38", "S 0.00 2.03 -1.39", "S -1.83 5.25 -1.41", "Hf 3.64 -2.10 0.01", "Hf 3.67 4.26 0.06", "S 3.79 2.19 -1.58", "S 1.83 5.25 -1.41", "Hf -5.52 1.04 0.06", "S -3.56 0.04 1.38", "S -5.46 -1.04 -1.41", "Hf -3.64 -2.10 0.01", "S -1.74 -3.10 1.38"], "landing_from_above": ["Na 0.00 0.94 2.56", "Hf -1.90 1.09 -0.35", "S -1.83 -1.09 -1.55", "Hf -3.65 4.21 0.07", "S -1.75 3.01 1.36", "S -3.75 2.16 -1.51", "Hf 0.00 -2.18 -0.21", "S 1.75 -3.04 1.41", "S 0.00 -4.29 -1.44", "Hf 1.90 1.09 -0.35", "S 3.48 0.03 1.36", "S 1.83 -1.09 -1.55", "Hf 0.00 4.23 -0.06", "S 1.75 3.01 1.35", "S 0.00 2.14 -1.59", "S -1.86 5.25 -1.41", "Hf 3.65 -2.10 -0.01", "Hf 3.65 4.21 0.06", "S 3.75 2.16 -1.51", "S 1.86 5.25 -1.42", "Hf -5.47 1.05 0.07", "S -3.48 0.03 1.36", "S -5.46 -1.03 -1.41", "Hf -3.65 -2.10 -0.01", "S -1.75 -3.04 1.41"], "landing_from_below": ["Na 0.00 0.01 -3.24", "Hf -2.11 1.21 -0.19", "S -1.76 -1.01 -1.39", "Hf -3.68 4.27 0.06", "S -1.80 3.08 1.39", "S -3.77 2.18 -1.56", "Hf 0.00 -2.43 -0.21", "S 1.76 -3.10 1.39", "S 0.00 -4.35 -1.57", "Hf 2.11 1.21 -0.20", "S 3.57 0.02 1.40", "S 1.76 -1.01 -1.39", "Hf 0.00 4.26 0.02", "S 1.80 3.08 1.38", "S 0.00 2.02 -1.39", "S -1.83 5.24 -1.42", "Hf 3.68 -2.12 0.02", "Hf 3.67 4.26 0.06", "S 3.77 2.18 -1.56", "S 1.83 5.24 -1.43", "Hf -5.54 1.05 0.06", "S -3.56 0.02 1.40", "S -5.46 -1.04 -1.43", "Hf -3.68 -2.12 0.02", "S -1.76 -3.10 1.38"], "top_of_the_path": ["Na -0.20 0.97 1.51", "Hf -3.45 1.99 1.68", "S -1.60 -0.65 -0.46", "Hf -3.50 4.37 -0.11", "S -1.54 3.44 1.62", "S -3.54 1.95 -0.76", "Hf 0.02 -2.41 -0.22", "S 1.83 -3.09 1.31", "S -0.01 -4.36 -1.60", "Hf 2.09 1.20 -0.78", "S 3.45 0.07 1.06", "S 1.72 -1.14 -1.62", "Hf 0.10 4.14 -0.27", "S 1.89 2.94 1.09", "S 0.03 2.12 -1.63", "S -1.79 5.27 -1.60", "Hf 3.65 -2.12 -0.22", "Hf 3.72 4.23 -0.17", "S 3.92 2.21 -1.88", "S 1.90 5.31 -1.59", "Hf -5.65 0.88 0.14", "S -4.09 -0.29 2.00", "S -5.31 -1.11 -1.32", "Hf -3.54 -2.09 0.26", "S -1.67 -3.31 1.51"]}, "run_times": ["relaxation with r²SCAN+rVV10 in our DFT code (3 atoms): 8 s on 8 vCPUs (AMD EPYC).", "starting structures, relaxed by the learned potential PET-MAD-S 1.6 (47 atoms): 39 s on 4 vCPUs (AMD EPYC).", "r²SCAN+rVV10 relaxations in our DFT code, with searches for lower electronic states, 26 runs (47 to 48 atoms): 51 to 404 s each on 16 vCPUs (AMD EPYC, AMD EPYC 9755, Intel Xeon, Intel Xeon 6975P-C).", "a search for resting places and paths, by the learned potential PET-MAD-S 1.6 (48 atoms): 394 s on 8 vCPUs (Intel Xeon).", "r²SCAN+rVV10 climbing elastic band in our DFT code, with a search for lower electronic states at its top, 3 runs (48 atoms): 546 to 1,300 s each on 16 vCPUs (AMD EPYC, Intel Xeon).", "single points in our DFT code, with searches for lower electronic states, by r²SCAN+rVV10, rev-vdW-DF2, RPBE, 6 runs (1 to 48 atoms): 23 to 933 s each on 16 vCPUs (AMD EPYC, AMD EPYC 9755, Intel Xeon).", "HSE06+rVV10 single point in our DFT code, started from r²SCAN+rVV10's, with searches for lower electronic states, 3 runs (48 atoms): 399 to 846 s each on 16 vCPUs (Intel Xeon).", "single points in our DFT code, with searches for lower electronic states, by r²SCAN+rVV10 (47 atoms): 490 s on 16 vCPUs (Intel Xeon).", "HSE06+rVV10 single point in our DFT code, started from r²SCAN+rVV10's, with searches for lower electronic states, 2 runs (1 to 47 atoms): 13 to 26 s each on one H200.", "r²SCAN+rVV10 relaxation of the solid metal in our DFT code (1 atoms): 6 s on 8 vCPUs (AMD EPYC)."]}